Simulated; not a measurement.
{"formula": "NpAsTe", "space_group": "P2_1/m", "property": "band gap", "method": {"name": "HSE06, without phonons or spin–orbit coupling", "program": "dft", "known_error": "In our tests HSE06 left no gap in two magnets that are measured to have one of about 1 eV or more."}, "notes": ["The calculation keeps the crystal's symmetry, so it could miss a gap that needs orbitals or charges to order, or atoms to pair.", "The remaining notes are on the crystal's structure and ground state.", "A partly filled 5f shell has several states in r²SCAN, and a calculation can end in one that is up to 0.1 eV per atom above the lowest, with another gap and another ranking of the magnetic orders. In our tests, r²SCAN's volumes for metals with moments on uranium, plutonium or americium ran from 6% too small to 15% too large. An order of the 5f electrons can distort a crystal far more here than it really does: in our tests it strained a cubic one by 3.5%.", "The ground state's moments on neptunium are the spins alone, without the orbital moments that spin–orbit coupling brings. The real moments on neptunium, and their order, may be quite different, and in many such metals they vanish.", "DFT can miss strong correlation in the 5f bands of neptunium, so the real states at the Fermi level may be quite different.", "r²SCAN+rVV10 can give a metal moments that are too large, or that the real one lacks, and can choose the wrong order."], "values": {"band_gap_eV": 0.0}, "structure": {"cell": {"a": 4.162, "b": 4.134, "c": 9.082, "beta": 91.31}, "sites": [["Np", "2e", 0.239, 0.25, 0.2531], ["As", "2e", 0.7152, 0.25, 0.9994], ["Te", "2e", 0.2537, 0.25, 0.626]], "relaxed_in": "r²SCAN+rVV10", "starting_structure": "a calculated one from the Materials Project"}, "ground_state": {"method": "r²SCAN+rVV10", "program": "dft", "energy_above_hull_meV_per_atom": 0, "band_gap_eV": 0.0, "band_gap_with_spin_orbit_eV": 0.0, "magnetic_order": "antiferromagnetic"}, "notes_on_the_results": {"notes": ["The valence and conduction bands overlap, by at least 0.68 eV.", "The remaining notes are on the crystal's structure and ground state.", "The crystal's relaxation began in space group P4/nmm with 6 atoms in the primitive cell, and didn't keep that symmetry."]}, "run_times": {"this_property": ["HSE06 single point with band energies, 2 runs (6 atoms, 96 k-points, bands at 9 k-points, spin-polarised): 12 to 29 min each on 16 vCPUs (AMD EPYC).", "PBEsol+U single point, with its SCF unconverged (6 atoms, 18 k-points, spin-polarised): 43 s on 4 vCPUs (AMD EPYC).", "PBEsol+U single point, 3 runs (6 atoms, 18 k-points, spin-polarised): 14 s to 2.0 min each on 4 vCPUs (AMD EPYC), summing to 2.5 min.", "PBEsol+U search for the lowest filling of the orbitals (6 atoms, 18 k-points, spin-polarised, light settings): 99 s on 4 vCPUs (AMD EPYC).", "Together these used 11 vCPU-hours."]}}